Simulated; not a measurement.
{"formula": "CoPt2", "space_group": "I4/mmm", "property": "plasma frequency and Fermi velocity", "method": {"name": "r²SCAN", "program": "The DFT code and BoltzTraP2 26.3.1", "known_error": "In our tests on 28 metals, its plasma frequencies missed the measured ones by 13% in the median and were mostly too high, most of all in the magnets Fe and FeSn, at 1.7 and 2.6 times the measured."}, "notes": ["BoltzTraP2 interpolated the bands from 387 irreducible k-points. The sums over the Fermi surface are at 300 K, without spin–orbit coupling. The plasma frequency is Drude's, unscreened. All electrons are taken to have one mean free path λ, which isn't calculated. Correlations that make electrons heavier are left out.", "These are the figures of the magnetic order that is given, and can change much with that order.", "The remaining notes are on the crystal's structure and ground state.", "r²SCAN can give a metal moments that are too large, or that the real one lacks, and can choose the wrong order."], "structure": {"cell": {"a": 2.712, "c": 11.438}, "sites": [["Co", "2a", 0, 0, 0], ["Pt", "4e", 0, 0, 0.3426]], "relaxed_in": "r²SCAN", "starting_structure": "a calculated one from the Alexandria database"}, "values": {"plasma_frequency_eV": 6.99, "rms_fermi_velocity_1e5_m_per_s": 6.5, "resistivity_times_mean_free_path_1e-16_ohm_m2": 7.44, "lowest_plasma_frequency_eV": 5.42, "highest_plasma_frequency_eV": 7.66, "resistivity_times_mean_free_path_along_best_axis_1e-16_ohm_m2": 6.03, "resistivity_times_mean_free_path_along_worst_axis_1e-16_ohm_m2": 14.1, "spin_polarisation_of_current_percent": 35}, "ground_state": {"method": "r²SCAN", "program": "dft", "energy_above_hull_meV_per_atom": 0, "magnetic_order": "ferromagnetic"}, "notes_on_the_results": {"notes": ["The plasma frequency is 7.66 eV in the ab plane and 5.42 along c, with a root mean square of 6.99.", "The resistivity times λ is 6.03 × 10⁻¹⁶ Ω m² in the ab plane and 14.1 along c, with a harmonic mean of 7.44.", "The mean plasma frequency is 5.75 eV for the majority spin and 3.98 eV for the minority spin, which add in squares. In these sums the two spins have 0.17 and 0.45 states per eV and atom, with root-mean-square velocities of 10.2 and 4.34 × 10⁵ m/s. With one relaxation time, the current's spin polarisation is 35%, in favour of the majority spin."]}, "run_times": {"this_property": ["r²SCAN single point with band energies, 3 runs (3 atoms, 4,608 k-points, spin-polarised): from 18 s (bands at 161 k-points) to 21 s (bands at 320 k-points) on 4 vCPUs (AMD EPYC), summing to 59 s.", "BoltzTraP2, band interpolation and Boltzmann transport, 2 runs (3 atoms, 12 bands): 22 s (161 irreducible k-points) and 29 s (387 irreducible k-points) on 4 vCPUs (AMD EPYC).", "Together these used 7.3 vCPU-minutes."]}}